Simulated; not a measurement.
{"formula": "Sc2CuAl", "space_group": "P4/mmm", "property": "surface energy and work function", "of": {"face": "(1 1 0)", "termination": "Sc2CuAl, with Sc2CuAl at 2.30 Å beneath it as cut"}, "method": {"name": "r²SCAN on a slab", "program": "dft", "known_error": "In our r²SCAN tests, work functions were 0.2 eV too low on average and up to 0.7 (37 faces of 16 crystals), and five elements' mean surface energies within 21% of measurement; compounds' are untested."}, "notes": ["The surface stress is rough: in our test on one face of a metal, it went from 0.8 to 1.9 N/m with the mesh and the thickness.", "The slab is bare and stoichiometric. A learned potential (PET-OMat) chose its cut and starting positions, from which r²SCAN relaxed it. A reconstruction may have been missed, and no other thickness was tried."], "caution": "The crystal's structure or ground state is in some doubt; see the notes after the results.", "structure": {"cell": {"a": 3.247, "c": 6.915}, "sites": [["Sc", "2g", 0, 0, 0.2313], ["Cu", "1c", 0.5, 0.5, 0], ["Al", "1d", 0.5, 0.5, 0.5]], "relaxed_in": "r²SCAN", "starting_structure": "a calculated one from the Alexandria database", "slab": {"atoms": 28, "thickness_A": 16.1, "surface_cell": {"a": 4.59, "b": 6.91, "gamma": 90.0}}}, "values": {"surface_energy_J_per_m2": 1.41, "work_function_eV": 3.76, "tensile_surface_stress_averaged_over_directions_N_per_m": 1.5, "outer_atoms_move_out_from_slab_middle_A": {"Sc": 0.06, "Cu": -0.25, "Al": -0.05}}, "ground_state": {"method": "r²SCAN", "program": "dft", "energy_above_hull_meV_per_atom": 13, "magnetic_order": "none"}, "notes_on_the_results": {"notes": ["The cut breaks 12.6 Sc–Al (2.95 Å), 12.6 Sc–Cu (2.80 Å), 12.6 Sc–Sc (3.25 Å), 6.3 Al–Al (3.25 Å) and 6.3 Cu–Cu (3.25 Å) bonds per nm², for the two new faces together.", "The remaining notes are on the crystal's structure and ground state.", "Learned potentials relaxed some other structures of this formula and put them higher, and DFT didn't calculate them, so one may still be lower."]}, "run_times": {"this_property": ["The learned potential PET-OMat, first guess at the structure, which DFT may not use (4 atoms): 10 s on 4 vCPUs (AMD EPYC).", "The learned potential PET-OMat, screening and relaxations of candidate slabs, 3 runs (at most 112 atoms): from 28 s (1 face) to 2.4 min (14 faces) on 16 vCPUs, summing to 3.5 min.", "r²SCAN relaxation in a fixed cell, 3 runs (cell with vacuum): from 40 s (28 atoms, 48 k-points, 5 steps) to 64 s (40 atoms, 36 k-points, 5 steps) on 16 vCPUs (AMD EPYC), summing to 2.4 min.", "r²SCAN relaxation in a fixed cell, 2 runs (8 atoms, 144 k-points, cell with vacuum, 4 steps): 18 to 19 s each on 4 vCPUs (AMD EPYC).", "r²SCAN single point, 3 runs (cell with vacuum): from 21 s (28 atoms, 96 k-points) to 93 s (40 atoms, 68 k-points) on 16 vCPUs (AMD EPYC), summing to 3.0 min.", "r²SCAN single point, 6 runs: from 10 s (4 atoms, 2,890 k-points) to 32 s (4 atoms, 2,784 k-points) on 4 vCPUs, summing to 2.0 min.", "Together these used 2.5 vCPU-hours.", "These runs were for 5 cuts of its faces together."]}}